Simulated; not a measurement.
{"title": "HF splitting its H–F bond, from starts over Ti and N, on bare TiN(100)", "sort": "an etchant's dissociation", "process": "chemical etching, by neutral molecules or atoms in a vacuum, with no ions, light or solvent", "equation": "the surface + HF(g) → F (on 1 Ti) + H (on 1 N)", "notation": "A star marks an atom that is bound to the rest of the solid, a dot a dangling bond, and (g) one molecule or atom in the gas.", "surface": "bare TiN(100).", "molecules": ["HF, hydrogen fluoride"], "series": [{"series": "A molecule parts over two of the surface's atoms (the proton's relay: none; the surface: bare TiN(100); the atoms to which its halves are drawn: Ti and N)", "what_changes": "the etchant", "here": "HF"}, {"series": "A molecule parts over two of the surface's atoms (the etchant: HF; the proton's relay: none; the atoms to which its halves are drawn: a cation and N)", "what_changes": "the surface and its site", "here": "bare TiN(100); Ti and N"}], "method": {"slab": "The slab was cut from the bulk crystal, with 4 atomic layers. The lowest 2 are held at the bulk's places. For this record DFT relaxed all but the 52 held atoms of the slab's 104 (Ti₅₂N₅₂), in a periodic cell of 10.77 by 10.77 Å at 90° (1.16 nm²) that is 22.5 Å high.", "dft": "Plane-wave PAW DFT, with a cutoff of 570 eV (around which the plane waves fade out), a 3×3 mesh of k-points centred on Γ, Gaussian smearing of 0.2 eV and a dipole correction. Each gas is one molecule in a box, at the same cutoff. Structures were converged on r²SCAN+rVV10's own forces, to 0.03 eV/Å unless a doubt says otherwise, by our optimiser, in which a learned potential only chooses the next point. Each energy is then a single point with a search for lower electronic states, magnetic ones included. The values in rev-vdW-DF2 and RPBE are such single points on r²SCAN+rVV10's structures, and not those methods' own minima or saddles. RPBE has no dispersion term, so can put a state that dispersion binds, as it does a large adsorbed molecule, far too high.", "search": "Paths were searched with the potential PET-MAD (PET-MAD-S 1.6, learned from r²SCAN without spin), with D3(BJ) added. From 4 choices of reacting atoms it relaxed 98 poses with the bonds half made, tried to climb from 4 of them to saddles, and drove the bonds from 10 other starts, and found 14 paths, repeats included. 2 of the lowest paths were then tried in DFT. The record gives one that runs downhill from the gas if there is one, and otherwise the lowest, preferring those without side reactions. A lower path, or another reaction altogether, may exist. Any barrier between the gas and the path's start wasn't searched for in DFT. Beside those counts, a second search from 24 new starts, with another learned potential, offered DFT one further path. The path that is given came from it.", "zero_point_terms": "They are harmonic, from the vibrations of 12 atoms at and around the reacting bonds, with all the others held.", "warnings": "The optimiser's points go through the program's interface for dynamics, which can warn of a trajectory's energy whenever the search jumps to an unrelated structure. A real change of electronic state at a given structure shows against its single point, and is then listed as a doubt."}, "known_errors": ["This sort of step hasn't been checked against measurements. Where 17 saddles from the same search were set against experiments, mostly for small molecules on silicon and metals, r²SCAN+rVV10's energy from the gas was off by 0.38 eV on average (70% of their mean size), and too low in 16. In a related check of 14 measured bonds of H, O, Cl and I atoms to metals, r²SCAN+rVV10 overbound by a mean 12% (28% in the four with a halogen), where RPBE erred by 5%.", "In a random 44 steps with a whole barrier, a harder search from another seed moved that by a mean 0.04 eV (3%), and lowered no highest saddle by over 0.05 eV, but in two it found only a barrier 0.3 or 0.5 eV (5 or 48%) higher. Of eight with a partial or stray path, it lowered one by 1.05 eV (75% of those barriers' mean). Of 11 with no barrier, it gave a saddle in one. ", "Energies are electronic ones, extrapolated to no smearing, with no zero-point, thermal or entropy terms and no spin–orbit coupling. They hold for this slab and coverage, and the slab's size wasn't varied for this case.", "In tests on other adsorbates, a slab of six layers bound them less strongly than this one, by a mean 0.09 eV in r²SCAN+rVV10 (1 to 11%)."], "doubts": ["Some of these results are doubtful; see the notes after them."], "reacting_bonds": {"mechanism_searched": "The molecule's F is drawn towards Ti, but may end elsewhere. Its H is drawn towards N, but may end elsewhere.", "site_and_mechanism": "over two bonded atoms", "bonds_to_break": ["F105–H106"], "pairs_that_the_search_drew_together": ["Ti79–F105", "N101–H106"]}, "outcome": "No barrier was found along this path. DFT followed it downhill to the reacted state. It starts 0.16 eV below the reactants apart, with the gas's nearest atom 3.2 Å from one of the surface's.", "values": [{"quantity": "barrier from the path's start to its end", "definition": "No saddle was found, in r²SCAN+rVV10. The other methods didn't test that.", "eV": {"r²SCAN+rVV10": 0.0}}, {"quantity": "reaction energy", "definition": "The energy of the path's end less that of the reactants apart. It's negative where the step releases energy. The product is the minimum in which this path ends, and may not be the lowest.", "eV": {"r²SCAN+rVV10": -1.3, "rev-vdW-DF2": -1.08, "RPBE": -0.73}, "agreement": "The slab's 2 methods with dispersion agree on the sign, and span 0.22 eV, or 17% of r²SCAN+rVV10's value. RPBE, without dispersion, has the same sign as r²SCAN+rVV10.", "zero_point_term_to_add_eV": {"r²SCAN+rVV10": 0.07}}], "states": {"about": "All of these are r²SCAN+rVV10's, unless a key names another method. An atom's number is its place in the cell, and a bonded neighbour is any atom within about 1.3 times the sum of the covalent radii, which at a saddle can be a mere contact. Energies count from the surface before the step, with any arriving gas far away. Stiff vibrations are the harmonic ones above 1300 cm⁻¹, of the atoms around the reacting bonds alone. Where a molecule has no bound empty level, its LUMO is a state of its box. A d band's centre is taken from 10 eV below the Fermi level to 5 eV above. The dipole is the whole cell's, and is positive where its positive end is on top.", "in_order": [{"state": "the surface before the step", "is": "a minimum", "bonded_neighbours_Å": {"Ti79": "N66 2.00, N104 2.12, N101 2.12, N92 2.12, N102 2.12", "N101": "Ti79 2.12, Ti88 2.12, Ti89 2.12, Ti91 2.12, Ti53 2.16"}, "bader_charges_e": {"Ti79": 1.84, "N101": -1.78}, "work_function_eV": 2.79, "d_band_centres_from_the_fermi_level_eV": {"Ti79": 0.6}, "dipole_e_Å": -0.14}, {"state": "the arriving gas", "is": "a molecule of HF", "lengths_Å": {"F105–H106": 0.92}, "stiff_vibrations_per_cm": [4095], "bonded_neighbours_Å": {"F105": "H106 0.92", "H106": "F105 0.92"}, "bader_charges_e": {"F105": -0.72, "H106": 0.72}, "homo_lumo_gap_eV": {"r²SCAN+rVV10": 9.73}}, {"state": "the path's start", "is": "no minimum, but the point from which DFT's free relaxation began, as the potential's search placed it", "energy_eV": -0.16, "lengths_Å": {"F105–H106": 0.92, "Ti79–F105": 3.58, "N101–H106": 3.18}}, {"state": "the path's end", "is": "a minimum", "energy_eV": -1.3, "lengths_Å": {"F105–H106": 2.03, "Ti79–F105": 1.86, "N101–H106": 1.03}, "stiff_vibrations_per_cm": [3304], "bonded_neighbours_Å": {"Ti79": "F105 1.86, N92 1.99, N104 2.13, N102 2.14, N66 2.19, N101 2.31", "N101": "H106 1.03, Ti88 2.17, Ti91 2.22, Ti89 2.23, Ti53 2.30, Ti79 2.31", "F105": "Ti79 1.86", "H106": "N101 1.03"}, "bader_charges_e": {"Ti79": 2.04, "N101": -1.7, "F105": -0.73, "H106": 0.4, "sum over the atoms from the gas": -0.34}, "work_function_eV": 3.22, "dipole_e_Å": -0.43}]}, "structures": {"about": "Positions in Å of the reacting groups and the atoms that hold them, with the vacuum along +z. The minima and saddles are r²SCAN+rVV10's. The slab is periodic in its plane, so two bonded atoms may be printed a cell apart.", "the path's start": "Ti53 7.04 7.87 10.23; N66 9.11 8.28 10.25; Ti79 9.12 8.28 12.25; Ti88 4.97 7.45 12.24; Ti89 6.63 9.94 12.24; Ti91 7.46 5.80 12.24; N92 11.19 8.70 12.39; N101 7.04 7.87 12.41; N102 8.70 10.36 12.39; N104 9.53 6.21 12.39; F105 8.52 8.17 15.78; H106 7.64 7.99 15.54", "the path's end": "Ti53 7.06 7.87 10.22; N66 9.11 8.28 10.29; Ti79 9.25 8.30 12.48; Ti88 4.87 7.44 12.23; Ti89 6.61 10.03 12.23; Ti91 7.46 5.70 12.23; N92 11.20 8.71 12.38; N101 6.98 7.86 12.51; N102 8.70 10.37 12.35; N104 9.53 6.20 12.35; F105 9.02 8.26 14.32; H106 7.19 7.90 13.52"}, "notes_on_the_results": {"doubts": ["The program warned of the electronic state or energy of the path's start (density in vacuum)."]}, "run_times": ["search for the step's paths with the learned potential PET-MAD and D3(BJ) (106 atoms): 340 s on 16 vCPUs (AMD EPYC).", "starts for a second search with the learned potential PET-MAD and D3(BJ) (106 atoms): 152 s on 8 vCPUs (AMD EPYC).", "searches for saddles and their ends with a learned potential, and not DFT (106 atoms): 17 s on one shared H100.", "single points on a second search's paths with the learned potential PET-MAD and D3(BJ) (106 atoms): 49 s on 4 vCPUs (AMD EPYC).", "r²SCAN+rVV10 relaxation, with the learned potential PET-MAD choosing the steps, 2 runs (104 to 106 atoms): 151 to 414 s each on 16 vCPUs (AMD EPYC).", "r²SCAN+rVV10 single point, with a search for lower electronic states, 4 runs (104 to 106 atoms): 639 to 1,538 s each on 16 vCPUs (AMD EPYC, AMD EPYC 9755, Intel Xeon).", "r²SCAN+rVV10 relaxation of a molecule in the DFT code, with the learned potential PET-MAD choosing the steps (2 atoms): 11 s on 8 vCPUs (AMD EPYC).", "r²SCAN+rVV10 single point of a molecule in the DFT code, with a search for lower electronic states (2 atoms): 17 s on 8 vCPUs (AMD EPYC).", "r²SCAN+rVV10 search for saddles and their ends in the DFT code, with the learned potential PET-MAD choosing the steps (106 atoms): 6,409 s on 16 vCPUs (Intel Xeon 6975P-C).", "rev-vdW-DF2 single point of a molecule in the DFT code, with a search for lower electronic states (2 atoms): 9 s on 8 vCPUs (AMD EPYC).", "RPBE single point of a molecule in the DFT code, with a search for lower electronic states (2 atoms): 6 s on 8 vCPUs (AMD EPYC).", "rev-vdW-DF2 single point, with a search for lower electronic states, 2 runs (104 to 106 atoms): 477 to 544 s each on 16 vCPUs (Intel Xeon).", "RPBE single point, with a search for lower electronic states, 2 runs (104 to 106 atoms): 446 to 504 s each on 16 vCPUs (AMD EPYC, Intel Xeon).", "r²SCAN+rVV10 force constants by finite differences in the DFT code, 2 runs (104 to 106 atoms): 5,354 to 5,664 s each on 16 vCPUs (AMD EPYC 9755, Intel Xeon).", "r²SCAN+rVV10 force constants by finite differences in the DFT code (2 atoms): 25 s on 8 vCPUs (AMD EPYC)."]}